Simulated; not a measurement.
{"formula": "SrLaTe2", "space_group": "P-3m1", "property": "plasma frequency and Fermi velocity", "method": {"name": "r²SCAN+rVV10", "program": "The DFT code and BoltzTraP2 26.3.1", "known_error": "In our tests on 28 metals, its plasma frequencies missed the measured ones by 13% in the median and were mostly too high, most of all in the magnets Fe and FeSn, at 1.7 and 2.6 times the measured."}, "notes": ["BoltzTraP2 interpolated the bands from 10493 irreducible k-points. The sums over the Fermi surface are at 300 K, without spin–orbit coupling. The plasma frequency is Drude's, unscreened. All electrons are taken to have one mean free path λ, which isn't calculated. Correlations that make electrons heavier are left out."], "values": {"plasma_frequency_eV": 2.6, "rms_fermi_velocity_1e5_m_per_s": 4.69, "resistivity_times_mean_free_path_1e-16_ohm_m2": 36.7, "lowest_plasma_frequency_eV": 0.45, "highest_plasma_frequency_eV": 3.16, "resistivity_times_mean_free_path_along_best_axis_1e-16_ohm_m2": 24.8, "resistivity_times_mean_free_path_along_worst_axis_1e-16_ohm_m2": 935}, "structure": {"cell": {"a": 4.633, "c": 22.724}, "sites": [["Sr", "1a", 0, 0, 0], ["Sr", "2d", "1/3", "2/3", 0.1709], ["La", "1b", 0, 0, 0.5], ["La", "2d", "1/3", "2/3", 0.6586], ["Te", "2c", 0, 0, 0.2568], ["Te", "2d", "1/3", "2/3", 0.4197], ["Te", "2d", "1/3", "2/3", 0.9142]], "relaxed_in": "r²SCAN+rVV10", "starting_structure": "a calculated one from the Alexandria database"}, "ground_state": {"method": "r²SCAN+rVV10", "program": "dft", "energy_above_hull_meV_per_atom": 12, "magnetic_order": "none"}, "notes_on_the_results": {"notes": ["The plasma frequency is 3.16 eV in the ab plane and 0.45 along c, with a root mean square of 2.60. On their own k-mesh, these sums have 0.41 states per eV and atom at the Fermi level.", "The resistivity times λ is 24.8 × 10⁻¹⁶ Ω m² in the ab plane and 935 along c, with a harmonic mean of 36.7."]}, "run_times": {"this_property": ["r²SCAN+rVV10 single point with band energies, 20 runs (12 atoms, 144 k-points): from 10 s (bands at 27 k-points) to 2.1 min (bands at 1,499 k-points) on 16 vCPUs (AMD EPYC), summing to 26 min.", "BoltzTraP2, band interpolation and Boltzmann transport, 5 runs (12 atoms, 4 bands): from 4 s (27 irreducible k-points) to 8 s (1,057 irreducible k-points) on 4 vCPUs (AMD EPYC), summing to 26 s.", "BoltzTraP2, band interpolation and Boltzmann transport, 2 runs (12 atoms, 4 bands): 42 s (3,186 irreducible k-points) and 6.7 min (10,493 irreducible k-points) on 32 vCPUs.", "Together these used 11 vCPU-hours."]}}